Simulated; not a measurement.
{"property": "core-level binding energies and their shifts (XPS)", "surface": "bare TiN(100)", "species": "H2S (hydrogen sulfide), adsorbed whole. Its S is bonded to 1 Ti of the surface.", "structure_from": "r²SCAN+rVV10 in our DFT code relaxed it, after a search with a learned potential. It's the lowest structure found in which the adsorbate stays whole, and its reactions, which may lead lower, weren't searched for. In that functional it lies at -0.57 eV from the clean slab and the free adsorbate.", "series": ["Core levels after adsorption of the hydrides of Si, P, S and Cl on bare TiN(100), changing the element", "Core levels after adsorption of the hydrides of group 16 on bare TiN(100), changing the element", "Core levels after adsorption of H2S and the thiols, RSH, on bare TiN(100), changing the group R", "Core levels after adsorption of H2S on the bare (100) faces of cubic nitrides and carbides, changing the compound", "Core levels after adsorption of H2S on the metals, nitrides and oxides that meet in selective deposition, changing the surface"], "slab": "The slab was cut from the bulk crystal, with 4 atomic layers. The lowest 2 are held at the bulk's places. Here its cell has 52 Ti, 52 N, S and 2 H in all, on 1.16 nm², which makes 0.86 of the added species per nm².", "definition": "A binding energy is the energy that takes one electron out of that atom's core shell, with the other electrons relaxed and the nuclei held, as in the main line of an X-ray photoelectron spectrum (XPS). It counts from the Fermi level. For a shift from a gas, the clean face's work function is added. A shift is this line less the other, so that a positive one is a higher binding energy. Its initial-state part is the change in the depth of the shell's Kohn–Sham level without a hole, and its final-state part is the rest, which is negative where the hole is better screened. Satellites, multiplets and vibrations are left out.", "method": "Plane-wave PAW DFT in VASP 6.6.1, in r²SCAN, RPBE and PBEsol, all on that one structure, with a cutoff of 450 eV, real-space projectors, Gaussian smearing of 0.15 eV, a Γ-centred 3×3 mesh, and the Coulomb kernel cut off across the vacuum. The PAW files are Ti_sv, N_GW, S_GW and H. Each energy is the difference of two self-consistent total energies, with and without the hole (ΔSCF). The hole is spherical and has no spin, and the rest of the core is frozen. The runs have no spin. The electron goes to the Fermi level. Our own classical correction, for a charge and its mirror image with the calculated dipole, takes out the repulsion of the hole's periodic images. Charges are Bader's, from critic2, and count the hole's own. They're only a rough guide to a shift, since a hole makes its atom's basin swell, and the border between two atoms of one element moves easily. So a species' gain of Bader electrons overstates what the hole draws from the slab, most of all where its atom is bonded to the surface. A bond here is a distance within about 0.4 Å of the sum of two covalent radii.", "scale": "The calculation gives only differences, so each functional is made to match one measured line of each element, which no shift depends on: S 2p3/2 at 170.2 eV in H2S gas (as given by Jolly, 1980); Ti 2p3/2 at 453.8 eV from the Fermi level in titanium (as given by the X-Ray Data Booklet); N 1s at 405.52 eV in NH3 gas (as given by Jana and Herbert, 2023).", "known_errors": "Our lab check was on faces of metals, clean and with atoms or small molecules. r²SCAN missed 19 measured shifts of the substrate's own top atoms by 0.07 eV on average, or 20% of their mean size (RPBE by 0.06 eV and PBEsol by 0.06 eV), and by 0.1 at most, and had the right sign in 15 of the 15 of 0.2 eV or more. It missed 34 binding energies by 0.20 eV on average, or 0.05% (RPBE by 0.26 eV and PBEsol by 0.27 eV), and by 0.7 at most. In a change of those from one species or surface to another it missed by 0.29 eV, or 23% of the changes' mean size. That met our own marks. It had no case like this one, with such a species on this sort of substrate, so these values' errors may be larger. The scale of Ti is set in a metallic crystal, and carries over to other materials less well. On such scales r²SCAN's binding energies of gases were off from measurements by -0.1 to +0.1 eV for Sn, -1.2 to -0.3 eV for Ti, -1.1 to -0.3 eV for Cr, +0.3 to +0.4 eV for Fe and +0.2 to +0.9 eV for Co (at most 0.3%), and no other element was tested. A distance between such a line and another element's has that error too, and shifts between like compounds should be surer. On the molecules by which we chose the PAW files, r²SCAN's shifts differed on average from those of all-electron PySCF, whose whole core relaxes, by 0.29 eV for S (6%; 6 molecules; 0.05 eV in the final-state part alone), 0.09 eV for Ti (3%; 3 molecules; 0.10 eV in the final-state part alone) and 0.04 eV for N (1%; 8 molecules; 0.02 eV in the final-state part alone). In tests on Al, Cu or Ru, a line moved by 0.02 eV on average and 0.07 at most with the holes twice as far apart, at the same coverage (6 holes, in PBEsol); by 0.01 eV on average and 0.02 at most with a finer k-mesh (6 holes, in PBEsol); by 0.04 eV on average and 0.14 at most with a cutoff of 600 eV and exact projectors (6 holes, in r²SCAN). At the top of a tall species the holes' distance moved one by 0.11 eV. No thicker slab of a metal was tested. No shift of a surface species from a free molecule was checked against measurements, and such a one also has the error of the face's vacuum level. The lines are for this coverage, and include the field of the species in the other cells. In three PBEsol tests outside metals, a quarter of the coverage moved a line by 0.14 to 0.37 eV, or 14 to 27% of the species' change to the vacuum level. A line also depends on its structure: bonds 0.02 Å shorter moved one molecule's Hf 4f by 0.22 eV.", "substrate": {"about": "Its own lines are of a hole in a supercell of 128 atoms of the bulk crystal, at the slab's calculated lattice. The scales' crystals have lattices of their own, so even a pure metal's line can differ a little from the one that sets its scale.", "binding_energy_eV": {"Ti 2p3/2": {"r²SCAN": 454.73, "RPBE": 454.75, "PBEsol": 454.76}, "N 1s": {"r²SCAN": 397.22, "RPBE": 397.22, "PBEsol": 397.43}}, "clean_face's_work_function_eV": {"r²SCAN": 2.71, "RPBE": 2.63, "PBEsol": 2.91}, "work_function_with_the_species_in_r²SCAN_eV": 2.48}, "lines": [{"line": "S 2p3/2", "atom": "S1", "which_is": "S in H2S, bonded to 2 H, and to Ti of the surface", "atoms_like_it_with_itself": 1, "bond_lengths_ang": {"H": [1.35, 1.35], "surface Ti": [2.7]}, "height_over_the_clean_face's_outermost_heavy_atom_ang": 2.6, "binding_energy_eV": {"r²SCAN": 164.67, "RPBE": 164.52, "PBEsol": 164.57}, "shifts": [{"from": "free H2S's S bonded to 2 H", "eV": {"r²SCAN": -2.82, "RPBE": -3.05, "PBEsol": -2.73}, "initial-state_part_in_r²SCAN_eV": 0.8, "final-state_part_in_r²SCAN_eV": -3.62}], "in_r²SCAN": {"bader_charge_without_and_with_the_hole_e": [-0.02, -0.22], "species'_gain_of_bader_electrons_with_the_hole": 0.91, "correction_for_the_hole's_images_already_included_eV": 0.0}}, {"line": "Ti 2p3/2", "atom": "Ti2", "which_is": "surface Ti bonded to 5 N, and to S of the species", "atoms_like_it_with_itself": 1, "bond_lengths_ang": {"N": [2.06, 2.13, 2.13, 2.13, 2.13], "species S": [2.7]}, "height_over_the_clean_face's_outermost_heavy_atom_ang": -0.1, "binding_energy_eV": {"r²SCAN": 454.79, "RPBE": 454.8, "PBEsol": 454.8}, "shifts": [{"from": "the substrate's own line", "eV": {"r²SCAN": 0.06, "RPBE": 0.04, "PBEsol": 0.04}, "initial-state_part_in_r²SCAN_eV": 0.13, "final-state_part_in_r²SCAN_eV": -0.07}], "in_r²SCAN": {"bader_charge_without_and_with_the_hole_e": [1.81, 1.44], "correction_for_the_hole's_images_already_included_eV": 0.0}}], "agreement_of_the_functionals": {"shifts_whose_sign_they_agree_on": 1, "shifts_whose_sign_they_disagree_on": 0, "other_shifts_within_0.1_eV_of_zero_in_one_or_more": 1, "their_mean_span": "0.17 eV, or 12% of the shifts' mean size"}, "clean_face's_top_atoms'_binding_energies_in_r²SCAN_eV": ["Ti bonded to 5 N, 0.2 Å deep: 454.80", "Ti bonded to 6 N, 2.2 Å deep: 454.55"], "structure": {"about": "In Å, with z along the outward normal. The atoms with lines are numbered, and the rest of the species and the slab's nearest atoms follow.", "cell_ang": [[10.77, 0.0, 0.0], [0.0, 10.77, 0.0], [0.0, 0.0, 20.0]], "atoms": ["S1 0.00 0.00 0.00", "Ti2 -0.06 -0.10 -2.70", "H 0.38 -1.26 0.27", "H -1.29 -0.28 0.28", "N -0.06 -0.10 -4.76", "N -2.14 -0.52 -2.61", "N -0.48 1.99 -2.61", "N 0.36 -2.18 -2.61", "N 2.02 0.32 -2.61", "Ti 0.35 -2.16 -4.76", "Ti 1.99 0.31 -4.76", "Ti -0.47 1.96 -4.76", "Ti -2.12 -0.51 -4.76", "Ti 1.60 2.39 -2.76", "Ti -1.72 -2.59 -2.76", "Ti 2.43 -1.76 -2.77", "Ti -2.55 1.56 -2.77"]}, "run_times": ["the ground state of a slab in VASP, in PBEsol and then RPBE and then r²SCAN (107 atoms): 2,443 s on 16 vCPUs (Intel Xeon).", "a core hole of a slab in VASP, in PBEsol and then RPBE and then r²SCAN, 2 runs (107 atoms): 2,655 to 3,966 s each on 16 vCPUs (AMD EPYC, Intel Xeon)."]}